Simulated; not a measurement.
{"fragment": "SiHN(C(CH3)(NCH3))(CH3)", "formula": "SiC4H10N2", "face": "Ru(10-11)", "about": "Part of a network of reactions for the thermal atomic layer deposition of Ru on itself. The slab was cut from the crystal at rev-vdW-DF2's lattice (a = 2.711, c = 4.276 Å), and is 6.5 Å thick, with its lowest 50% of atoms held. In rev-vdW-DF2 its surface energy is 10% above that of the lowest face that was tried, (0001). In rev-vdW-DF2's tests of this slab with Cl, CO and an adatom, a finer k-mesh than the energies' moved an energy of adsorption by up to 0.02 eV (1.0%), a wider cell (where the site was the same) by 0.008 eV (0.4%), and more held layers by 0.09 eV (4.8%), where the percentages are of those energies' mean size.", "method": "Plane-wave PAW DFT. rev-vdW-DF2 made the structures and vibrations, from starts that learned potentials proposed, and r²SCAN+rVV10, optB88-vdW and RPBE are single points on those structures. optB88-vdW is close kin to rev-vdW-DF2, so their agreement shows little, and RPBE has no dispersion, so it binds large fragments too weakly. A star marks what is adsorbed. Each fragment is alone in its cell on a clean face, where a film that grows is crowded and rough. Energies are electronic, with no zero-point energy unless they say so. The slab is Ru56, with its lowest 28 atoms held, in a cell of 0.93 nm² by 25 Å, with a dipole correction. Its k-mesh is 2×2 shifted for structures and 3×3 for energies, which are extrapolated from a Gaussian smearing of 0.2 eV. Each energy had a search for lower electronic states. rev-vdW-DF2's also tested for a magnet, and the other methods have spin only where it found one. Free molecules and solids were relaxed in rev-vdW-DF2 too, in cells and meshes of their own, and each method has one cutoff for them and the slab. Atoms count as bonded within 1.22 times the sum of their covalent radii plus 0.1 Å, and hollows of different stacking aren't told apart. Wavenumbers are with the slab held still, so by the reduced mass the stretch of a bond to one of its atoms is too low, by up to about half where that atom is much the lighter.", "search": "The learned potential PET-MAD relaxed 112 starts, which were made by docking it at random sites. It then tried 96 changes to the lowest. Another learned potential relaxed 144 more starts. DFT relaxed 5 of the proposed structures.", "known_errors": ["Against 9 binding energies of H, O and small molecules on Ru, Rh and Ir, derived from measurements, the mean absolute error was 0.33 eV (29% of the mean size) in rev-vdW-DF2, 0.49 (43%) in r²SCAN+rVV10, 0.33 (29%) in optB88-vdW and 0.29 (25%) in RPBE. In rev-vdW-DF2, all of them were too strong. RPBE's error is mostly that of NH₃ and two alkanes, which it binds too weakly or not at all. In rev-vdW-DF2, 7 differences between them of over 0.2 eV (0.61 on average) were 25% off, and 100% had the right sign. So rev-vdW-DF2 missed our pass mark (0.2 eV and 25%, with differences under 50% off and 85% right in sign). Trends between faces are barely tested. No measured case had a halogen, a precursor or a large ligand, or was on Mo or a compound.", "A random 75 early fragments were searched again, about three times as hard and from another seed. In rev-vdW-DF2 that found a state over 0.1 eV lower (3% of a mean formation energy) in 6 of them, by at most 0.8 eV. The larger ones among them had had about 50 to 65 starts on PET-MAD, where later ones have 112."], "first_starts_that_became_something_else_on_PET-MAD": {"SiN(C(CH3)(NCH3))(CH3)* + H*": 34, "Me-amd* + SiH*": 9, "cyclo[C(CH3)(NCH3)N(CH3)Si]* + H*": 3, "[CH3][N]1[SiH]2[N]([CH3])[C]12[CH3]*": 1, "others": 1}, "formation_energy_eV": {"reaction": "4 CH4(g) + 2 NH3(g) + SiH4(g) → SiHN(C(CH3)(NCH3))(CH3)* + 8 H2(g)", "rev-vdW-DF2": 0.17, "r²SCAN+rVV10": 0.35, "optB88-vdW": 0.3, "RPBE": 3.19, "range": "3.02 eV, 301% of their mean size (0.18 eV without RPBE)", "signs": "agree"}, "in_rev-vdW-DF2": {"bonded": "N to 2 Ru; C to 1 Ru; N to 1 Ru; Si to 4 Ru", "bonds_to_the_slab_Å": {"N5–Ru(s)": [2.11, 2.13], "C6–Ru(s)": [2.12], "N11–Ru(s)": [2.14], "Si16–Ru(s)": [2.47, 2.48, 2.49, 2.55]}, "own_bonds_Å": {"C1–N5": 1.47, "N5–C6": 1.41, "C6–C7": 1.51, "C6–N11": 1.45, "N11–C12": 1.48, "N11–Si16": 1.87, "Si16–H17": 1.52}, "bader_charge_e": -0.14, "bader_charges_e": {"C1": 0.31, "N5": -1.01, "C6": 0.56, "C7": 0.02, "N11": -1.27, "C12": 0.29, "Si16": 1.43}, "work_function_eV": {"clean": 5.2, "with_it": 4.08}, "d_band_centre_of_the_bonded_atoms_when_clean_eV": -1.38, "largest_move_of_a_slab_atom_Å": 0.16, "wavenumbers_cm-1": "124 127 140 155 168 196 215 227 235 239 277 293 339 350 377 413 434 527 569 655 743 774 901 995 1016 1040 1070 1084 1097 1133 1178 1240 1348 1377 1385 1397 1408 1418 1421 1430 1435 1982 2885 2902 2908 2951 2972 2981 2997 3006 3032", "poses_and_their_eV_above_it_on_the_structures_mesh": [["N to 2 Ru; C to 1 Ru; N to 1 Ru; Si to 4 Ru", 0.0], ["N to 2 Ru; C to 1 Ru; N to 1 Ru; Si to 4 Ru", 0.21]], "structure_Å": "C1 0.00 0.00 2.59; H2 0.46 -0.97 2.82; H3 0.77 0.64 2.12; H4 -0.34 0.48 3.52; N5 -1.15 -0.12 1.68; C6 -2.18 -1.01 2.02; C7 -2.02 -1.96 3.18; H8 -2.07 -1.43 4.15; H9 -2.82 -2.71 3.16; H10 -1.06 -2.50 3.14; N11 -3.51 -0.44 1.87; C12 -3.79 0.66 2.82; H13 -3.77 0.28 3.85; H14 -4.79 1.07 2.60; H15 -3.05 1.47 2.69; Si16 -4.91 -1.60 1.46; H17 -5.38 -1.93 2.86; Ru(s) -1.42 1.22 0.07; Ru(s) -1.40 -1.58 0.14; Ru(s) -3.67 -0.17 -0.24; Ru(s) -3.70 -2.94 -0.24; Ru(s) -6.38 -0.18 0.03; Ru(s) -6.40 -2.97 0.02"}, "doubts": ["Some of these results are doubtful; see the notes after them."], "notes_on_the_results": {"doubts": ["In DFT 1 of its 5 starts didn't stay whole, and the lowest of those became SiN(C(CH3)(NCH3))(CH3)* + H*, so this minimum may be a high and short-lived one, whose energy is no guide to how strongly the face binds it."]}, "run_times": ["a search for a fragment's poses with the learned potential PET-MAD (73 atoms): 735 s on 16 vCPUs (AMD EPYC).", "relaxations with a learned potential, and not DFT (73 atoms): 41 s on one shared H100.", "rev-vdW-DF2 relaxation of a slab, 6 runs (56 to 73 atoms): 27 to 717 s each on 16 vCPUs (AMD EPYC, Intel Xeon).", "rev-vdW-DF2 single point on a slab, with a search for lower electronic states, 3 runs (56 to 73 atoms): 19 to 386 s each on 16 vCPUs (AMD EPYC).", "r²SCAN+rVV10 single point on a slab, with a search for lower electronic states, 2 runs (56 to 73 atoms): 107 to 259 s each on 16 vCPUs (AMD EPYC, Intel Xeon).", "optB88-vdW single point on a slab, with a search for lower electronic states, 2 runs (56 to 73 atoms): 52 to 68 s each on 16 vCPUs (AMD EPYC, Intel Xeon).", "RPBE single point on a slab, with a search for lower electronic states, 2 runs (56 to 73 atoms): 29 to 39 s each on 16 vCPUs (AMD EPYC).", "rev-vdW-DF2 force constants of an adsorbate by finite differences in the DFT code, 3 runs (73 atoms): 398 to 533 s each on 16 vCPUs (AMD EPYC)."]}